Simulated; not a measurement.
{"material": "amorphous SiO₂/largely crystalline HfO₂ with an oxide layer of 75% Ti and 25% Y", "family": "dipole layers between amorphous silica and largely crystalline hafnia", "design": {"dopant": "Ti", "codopant": "Y", "share": 25}, "added_cations_1e14_per_cm2": {"Ti": 5.44, "Y": 1.81}, "method": "Learned potentials made this structure. NEP89 quenched the two films, and PET-MAD relaxed them, and then, with every mass set to 25 u, melted the middle of the stack at 5000 K, held it at 3200 K for 4.5 ps, cooled it to 1400 K in 9 ps and then to 100 K, and relaxed it. r²SCAN at 500 eV (PAW, Γ point, dipole correction) then relaxed it for up to 12 steps, towards 0.12 eV/Å. Atoms tagged 0 stayed where the potentials put them, and those tagged 2 moved as one body. The undoped stacks' and crystalline oxides' values were calculated beforehand in the DFT code, with the same PAW files. A threshold shift is the vacuum step of a blank, which is the same stack with a layer of HfO₂, less this stack's.", "check_against_measurements": "This method missed its check: for six elements, differences between mean shifts were 0.32 V off, where 0.25 was allowed and predicting no change gives 0.44. That supports a large change's direction, and not its size. The other quantities are unchecked. Measured with Ti alone, in other stacks: about +0.25 V for 1 nm of its oxide (Maeng et al., Applied Physics Letters 96, 082905, 2010). Measured with Y alone, in other stacks: −0.14 V for 0.1 nm of its oxide, and −0.22 V for 0.7 nm (Zheng et al., IEEE Transactions on Electron Devices, 2022).", "limits": "There is no silicon channel, gate metal or fixed charge, and the layer was put at the interface by hand. The potentials have no explicit long-range electrostatics. PET-MAD's energies favour large dipoles more than r²SCAN's do, so it probably exaggerates differences between layers. The slab's free faces can set its gap. The melt's height is fixed by an assumed volume for each oxide, which the added thickness mostly repeats.", "note": "This is one small glass. Its step scatters from glass to glass by 0.6 to 1.2 V, depending on the layer, so only the mean of many is a prediction. A state's shares are as the DFT code divides it among the atoms, and another division would give other shares.", "zero_of_the_shifts": "The blank only adds HfO₂ to HfO₂, which should shift nothing, yet its vacuum step lies 0.26 ± 0.05 V from that of the stack with no layer, for an unknown cause. So the zero of these shifts is unsure by about that much, and those from the blank were mostly more negative than the measured ones. This layer's mean shift is negative from the blank and positive from the stack with no layer, so the calculation doesn't show which way it moves a threshold.", "threshold_shift_of_all_cells_V": {"mean": -0.105, "standard_error": 0.063, "cells": 127, "mean_from_the_stack_with_no_layer": 0.158}, "r2SCAN": {"vacuum_step_hafnia_less_silica_eV": -1.688, "slab_gap_eV": 3.16, "highest_filled_state_shares": {"O": 0.94, "Si": 0.0, "Hf": 0.03, "Ti": 0.0, "Y": 0.02}, "lowest_empty_state_shares": {"O": 0.19, "Si": 0.0, "Hf": 0.04, "Ti": 0.77, "Y": 0.0}, "threshold_shift_V": 0.008, "largest_force_left_eV_per_angstrom": 0.428, "dopants": {"Ti": {"effective_coordination_number": 4.32, "oxygen_bond_angstrom": 1.863, "share_of_its_oxygens_on_Si": 0.29, "share_of_its_oxygens_on_Hf": 0.75}, "Y": {"effective_coordination_number": 5.02, "oxygen_bond_angstrom": 2.253, "share_of_its_oxygens_on_Si": 0.36, "share_of_its_oxygens_on_Hf": 0.64}}, "Si_O_Si_bridges": 41, "oxygens_on_one_Si": 14, "O_O_bonds": 0}, "structure_from_the_learned_potentials": {"cell_angstrom": [10.5, 10.5, 29.0], "elements": "O O Si O O Si O Si Si O O O Si O O O O O O O O O O Si O O O O O Si Si O Si Si O O O O Si O O O O Si Si O Si Si Si O O Si Si O Si O O O Si O O O Si O Si O O Si O O O Si O O Hf O O O Hf O Hf O O O O O O Hf O O Hf O O O O O Hf O Hf O Hf O Hf O Hf Hf O Hf Hf Hf O Hf O O Hf O O Hf O Hf O Hf O O O O O O O O Hf Hf O Hf O O O O Hf O Hf O O O O O O O Ti O O O O O O Ti Ti O O O Y Ti O Y Ti O Ti", "tags": "10111001000001111011110001100110010111100010001010000010110100100001101012122121121112211211112112221122221222212121212211221221111211122221121211111111111111111111111", "positions_angstrom": [[2.41, 8.807, 10.257], [4.267, 9.809, 8.86], [3.988, 1.21, 11.684], [10.142, 4.721, 16.245], [9.193, 4.002, 11.122], [1.011, 0.326, 6.813], [6.202, 9.382, 6.94], [8.552, 1.101, 14.658], [4.406, 6.244, 7.282], [1.91, 1.123, 5.712], [3.037, 5.492, 7.672], [6.726, 3.792, 5.252], [10.164, 8.204, 6.7], [0.962, 6.322, 10.13], [9.845, 1.424, 11.446], [10.415, 7.906, 14.431], [6.594, 4.448, 12.568], [7.624, 4.59, 7.67], [8.801, 9.635, 10.912], [0.387, 9.877, 12.634], [5.136, 0.027, 11.641], [2.943, 0.89, 10.447], [8.337, 10.475, 7.93], [10.288, 6.881, 9.242], [7.386, 8.302, 8.979], [2.038, 4.021, 9.462], [8.084, 5.898, 14.691], [5.408, 3.419, 7.534], [9.9, 5.67, 8.236], [9.502, 0.0, 12.102], [0.963, 8.632, 13.485], [10.489, 1.35, 7.518], [3.357, 1.663, 6.238], [2.04, 5.189, 10.572], [8.288, 2.269, 6.599], [1.816, 4.571, 12.031], [3.288, 6.239, 10.705], [1.71, 3.708, 14.514], [7.991, 8.298, 10.5], [9.252, 4.658, 5.748], [2.946, 2.609, 7.519], [0.332, 9.541, 6.087], [1.552, 7.625, 12.343], [2.288, 4.052, 7.848], [7.985, 3.82, 6.28], [8.599, 2.178, 9.234], [6.213, 3.312, 11.516], [4.647, 9.438, 7.319], [2.797, 10.136, 9.416], [0.233, 6.815, 6.065], [1.908, 10.267, 8.037], [6.268, 4.406, 8.523], [8.918, 1.454, 7.837], [4.84, 5.424, 5.916], [1.553, 5.015, 13.583], [10.433, 8.205, 8.314], [9.166, 7.489, 16.692], [6.355, 3.96, 10.021], [7.622, 9.087, 7.594], [9.097, 7.064, 10.418], [4.16, 0.255, 6.466], [5.475, 5.844, 8.49], [8.787, 2.492, 10.823], [4.175, 7.852, 7.072], [10.364, 5.351, 6.704], [8.543, 8.26, 6.541], [1.026, 4.237, 6.847], [2.824, 7.673, 11.333], [4.086, 7.988, 12.323], [4.233, 2.712, 5.322], [7.343, 2.13, 11.521], [5.255, 3.833, 5.937], [7.942, 3.26, 16.766], [6.596, 0.612, 23.688], [6.842, 2.488, 19.702], [6.599, 4.112, 23.697], [1.344, 0.61, 23.688], [5.552, 9.208, 18.011], [2.64, 9.352, 23.319], [5.501, 6.876, 15.079], [9.296, 4.213, 18.197], [9.366, 2.36, 21.928], [0.56, 0.611, 19.912], [5.765, 2.193, 17.967], [10.162, 6.002, 18.518], [9.037, 7.612, 23.74], [6.644, 5.858, 21.736], [0.361, 2.831, 15.587], [5.44, 4.128, 19.993], [6.64, 9.362, 21.73], [1.477, 2.53, 19.598], [2.259, 5.246, 17.769], [2.661, 4.11, 19.998], [5.442, 7.615, 20.09], [6.645, 2.368, 21.734], [2.265, 9.185, 14.363], [6.572, 5.64, 16.056], [1.392, 5.856, 21.736], [2.642, 2.356, 23.322], [6.596, 7.613, 23.689], [6.756, 9.185, 19.623], [8.389, 9.608, 18.553], [7.892, 9.358, 23.314], [4.112, 9.354, 21.928], [10.478, 0.61, 22.214], [7.893, 2.358, 23.318], [5.719, 0.587, 20.001], [7.893, 5.859, 23.321], [2.641, 5.854, 23.323], [10.478, 7.609, 22.215], [3.786, 7.606, 23.746], [4.444, 0.559, 18.048], [3.79, 4.104, 23.748], [4.278, 0.801, 16.094], [5.226, 7.606, 22.218], [0.222, 7.68, 20.131], [4.115, 5.856, 21.935], [1.474, 5.754, 19.488], [1.344, 7.606, 23.691], [10.481, 4.109, 22.218], [0.323, 9.221, 18.048], [1.524, 9.179, 19.653], [9.037, 0.606, 23.739], [9.364, 9.36, 21.922], [1.602, 1.194, 15.516], [3.785, 0.601, 23.741], [1.395, 2.366, 21.735], [9.26, 0.634, 16.075], [0.104, 4.011, 19.982], [7.961, 7.463, 19.638], [6.657, 5.86, 19.519], [5.232, 4.108, 22.222], [0.22, 2.509, 17.772], [9.723, 0.514, 18.002], [5.192, 6.153, 17.967], [4.117, 2.359, 21.934], [1.391, 9.357, 21.732], [9.04, 4.107, 23.742], [5.226, 0.606, 22.216], [7.945, 4.205, 19.76], [3.761, 7.632, 14.711], [1.348, 4.109, 23.696], [2.725, 7.408, 19.463], [9.365, 5.859, 21.932], [3.248, 1.154, 13.124], [5.405, 4.021, 15.991], [10.47, 5.472, 13.64], [3.45, 7.93, 16.668], [9.455, 7.796, 18.426], [6.992, 7.963, 11.732], [3.069, 1.996, 18.479], [3.222, 9.73, 18.83], [5.012, 9.354, 14.204], [2.591, 6.114, 14.197], [9.446, 2.406, 14.279], [6.451, 2.539, 16.241], [3.011, 0.454, 14.78], [7.66, 5.598, 17.746], [4.728, 2.641, 11.563], [6.981, 1.418, 14.922], [8.477, 5.488, 12.404], [4.158, 7.824, 18.277], [8.526, 0.043, 13.412], [3.971, 4.118, 18.157], [9.742, 6.344, 15.316], [8.489, 1.695, 19.048], [5.566, 9.067, 12.574]]}, "structure_after_r2SCAN": {"cell_angstrom": [10.5, 10.5, 29.0], "elements": "O O Si O O Si O Si Si O O O Si O O O O O O O O O O Si O O O O O Si Si O Si Si O O O O Si O O O O Si Si O Si Si Si O O Si Si O Si O O O Si O O O Si O Si O O Si O O O Si O O Hf O O O Hf O Hf O O O O O O Hf O O Hf O O O O O Hf O Hf O Hf O Hf O Hf Hf O Hf Hf Hf O Hf O O Hf O O Hf O Hf O Hf O O O O O O O O Hf Hf O Hf O O O O Hf O Hf O O O O O O O Ti O O O O O O Ti Ti O O O Y Ti O Y Ti O Ti", "tags": "10111001000001111011110001100110010111100010001010000010110100100001101012122121121112211211112112221122221222212121212211221221111211122221121211111111111111111111111", "positions_angstrom": [[2.393, 8.796, 10.215], [4.267, 9.809, 8.86], [3.944, 1.222, 11.664], [9.509, 4.617, 16.005], [9.205, 3.97, 11.099], [1.011, 0.326, 6.813], [6.202, 9.382, 6.94], [8.096, 0.981, 14.445], [4.406, 6.244, 7.282], [1.91, 1.123, 5.712], [3.037, 5.492, 7.672], [6.726, 3.792, 5.252], [10.164, 8.204, 6.7], [0.952, 6.305, 10.121], [9.817, 1.391, 11.446], [10.409, 7.882, 14.46], [6.567, 4.376, 12.668], [7.624, 4.59, 7.67], [8.857, 9.597, 10.81], [0.28, 9.888, 12.708], [5.062, 0.029, 11.729], [2.927, 0.897, 10.414], [8.337, 10.475, 7.93], [10.288, 6.881, 9.242], [7.386, 8.302, 8.979], [2.038, 4.001, 9.452], [7.934, 6.05, 14.315], [5.408, 3.419, 7.534], [9.9, 5.67, 8.236], [9.429, -0.037, 12.06], [0.91, 8.608, 13.461], [10.489, 1.35, 7.518], [3.357, 1.663, 6.238], [2.016, 5.158, 10.566], [8.288, 2.269, 6.599], [1.746, 4.499, 11.992], [3.252, 6.22, 10.725], [1.463, 3.714, 14.51], [8.002, 8.288, 10.464], [9.252, 4.658, 5.748], [2.946, 2.609, 7.519], [0.332, 9.541, 6.087], [1.453, 7.648, 12.266], [2.288, 4.052, 7.848], [7.985, 3.82, 6.28], [8.599, 2.178, 9.234], [6.193, 3.298, 11.53], [4.647, 9.438, 7.319], [2.794, 10.133, 9.404], [0.233, 6.815, 6.065], [1.908, 10.267, 8.037], [6.268, 4.406, 8.523], [8.918, 1.454, 7.837], [4.84, 5.424, 5.916], [1.416, 4.987, 13.511], [10.433, 8.205, 8.314], [8.705, 7.379, 16.471], [6.381, 4.038, 10.061], [7.622, 9.087, 7.594], [9.088, 7.041, 10.389], [4.16, 0.255, 6.466], [5.475, 5.844, 8.49], [8.78, 2.47, 10.817], [4.175, 7.852, 7.072], [10.364, 5.351, 6.704], [8.543, 8.26, 6.541], [1.026, 4.237, 6.847], [2.772, 7.671, 11.311], [4.023, 8.001, 12.306], [4.233, 2.712, 5.322], [7.319, 2.122, 11.48], [5.255, 3.833, 5.937], [7.287, 3.094, 16.262], [5.964, 0.46, 23.415], [6.211, 2.394, 19.432], [5.967, 3.959, 23.425], [0.713, 0.458, 23.415], [4.985, 9.104, 17.784], [2.009, 9.2, 23.046], [5.234, 6.376, 15.018], [8.582, 3.973, 17.888], [8.734, 2.207, 21.656], [-0.078, 0.49, 19.659], [5.16, 2.133, 17.717], [9.429, 5.81, 18.32], [8.406, 7.459, 23.467], [6.012, 5.706, 21.463], [-0.014, 2.851, 15.427], [4.811, 3.935, 19.747], [6.009, 9.209, 21.458], [0.872, 2.393, 19.329], [1.448, 4.896, 17.458], [2.049, 3.982, 19.724], [4.815, 7.507, 19.854], [6.013, 2.216, 21.461], [2.259, 9.182, 14.23], [6.488, 5.001, 15.387], [0.761, 5.704, 21.463], [2.011, 2.203, 23.049], [5.965, 7.46, 23.416], [6.158, 9.041, 19.373], [7.841, 9.571, 18.501], [7.26, 9.206, 23.041], [3.481, 9.202, 21.656], [9.847, 0.457, 21.941], [7.262, 2.205, 23.045], [5.111, 0.469, 19.732], [7.261, 5.706, 23.048], [2.01, 5.701, 23.05], [9.846, 7.456, 21.942], [3.154, 7.453, 23.473], [3.914, 0.432, 17.917], [3.159, 3.952, 23.475], [3.967, 0.704, 15.892], [4.595, 7.454, 21.945], [-0.431, 7.55, 19.858], [3.484, 5.704, 21.662], [0.79, 5.566, 19.187], [0.713, 7.453, 23.418], [9.85, 3.957, 21.946], [-0.271, 9.109, 17.789], [0.909, 9.051, 19.375], [8.406, 0.454, 23.466], [8.732, 9.208, 21.65], [1.194, 1.171, 15.323], [3.154, 0.448, 23.468], [0.764, 2.213, 21.462], [8.578, 0.388, 15.882], [-0.536, 3.824, 19.706], [7.274, 7.294, 19.237], [5.952, 5.703, 19.187], [4.6, 3.956, 21.949], [-0.337, 2.353, 17.475], [9.123, 0.4, 17.763], [4.317, 5.95, 17.968], [3.486, 2.206, 21.662], [0.759, 9.204, 21.459], [8.409, 3.954, 23.469], [4.595, 0.454, 21.943], [7.287, 4.125, 19.454], [3.756, 7.496, 14.592], [0.716, 3.956, 23.424], [1.997, 7.247, 19.104], [8.734, 5.706, 21.659], [3.094, 1.256, 13.042], [4.861, 3.668, 15.446], [10.341, 5.473, 13.506], [3.065, 7.81, 16.422], [8.858, 7.642, 18.227], [7.003, 7.895, 11.668], [2.469, 1.826, 18.218], [2.658, 9.607, 18.675], [5.289, 8.994, 14.216], [2.462, 6.084, 14.065], [9.101, 2.238, 14.172], [5.728, 2.192, 15.851], [2.636, 0.501, 14.619], [6.867, 5.367, 17.32], [4.704, 2.643, 11.511], [6.513, 1.288, 14.471], [8.427, 5.542, 12.207], [3.562, 7.668, 18.107], [8.272, -0.076, 13.207], [3.323, 3.964, 17.831], [9.491, 6.364, 15.156], [7.909, 1.795, 18.62], [5.596, 9.001, 12.528]]}, "run_times": ["melt and quench of 2 cells with the learned potential PET-MAD, 64 runs (167 atoms): 3,027 to 7,310 s each on 4 vCPUs (AMD EPYC, Intel Xeon).", "r²SCAN relaxation, 128 runs (167 atoms): 113 to 884 s each on 16 vCPUs (AMD EPYC, Intel Xeon).", "HSE06 single point, 4 runs (167 atoms): 478 to 940 s each on 16 vCPUs (AMD EPYC, Intel Xeon)."]}